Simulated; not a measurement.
{"formula": "Y4SiBiSe2", "space_group": "P2/m", "property": "Bader charges", "method": {"name": "r²SCAN+rVV10, with Bader's analysis of the density", "program": "our DFT code", "known_error": "In our tests on over 100 crystals, our DFT code's and VASP's mean charges of an element differed by 0.01 e in the median, and by about 0.3 e at most, in perchlorates, where our DFT code's match a calculation with all the electrons."}, "notes": ["Sites are numbered by element in the order of the structure's list, and are given only where an element's atoms differ by 0.05 e or more.", "A Bader charge is not an oxidation state: in a salt it's usually smaller, and in an alloy it also counts how the atoms share the space.", "Our own script averages the atoms' charges, and gives any maximum of the density on a bond between two like atoms of a non-metal or metalloid to those atoms.", "Electrons between the atoms, as in an electride, count as an atom's unless the density has a maximum there.", "The values leave out spin–orbit coupling."], "structure": {"cell": {"a": 7.217, "b": 4.186, "c": 7.32, "beta": 109.51}, "sites": [["Y", "2m", 0.2506, 0, 0.7679], ["Y", "2n", 0.2423, 0.5, 0.2334], ["Si", "1a", 0, 0, 0], ["Bi", "1f", 0, 0.5, 0.5], ["Se", "1e", 0.5, 0.5, 0], ["Se", "1g", 0.5, 0, 0.5]], "relaxed_in": "r²SCAN+rVV10", "starting_structure": "a calculated one from the Alexandria database"}, "values": {"mean_charges_e": {"Y": 1.73, "Si": -2.16, "Bi": -1.71, "Se": -1.53}, "charges_of_unlike_sites_e": {"Se1": -1.56, "Se2": -1.5}, "mean_basin_volumes_Å3": {"Y": 16.4, "Si": 35.3, "Bi": 40.2, "Se": 33.7}}, "ground_state": {"method": "r²SCAN+rVV10", "program": "our DFT code", "energy_above_hull_meV_per_atom": 62, "magnetic_order": "none"}, "run_times": {"this_property": ["Our DFT code, r²SCAN+rVV10 single point with Bader charges (8 atoms, 420 k-points): 16 s on 16 vCPUs (AMD EPYC)."]}}